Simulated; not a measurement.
{"formula": "RbLi2AcSb2", "space_group": "P-3m1", "property": "effective masses", "method": {"name": "r²SCAN+rVV10 without spin–orbit coupling or phonons, as the bare bands' conductivity masses, averaged over each edge's carriers at 300 K", "program": "The DFT code and BoltzTraP2 26.3.1", "known_error": "In our tests against HSE06 with spin–orbit coupling, r²SCAN's mean masses were 8% off for the electrons of 12 semiconductors and 13% off for the holes of nine, which were mostly too light."}, "notes": ["A carrier's mass is the harmonic mean over directions.", "The distance to the next band is the least at one k-point, among the states within 0.1 eV of the edge.", "Spin–orbit coupling on its heavy atoms can change the masses markedly.", "Spin–orbit coupling splits a degenerate valence top, and can make the holes' density-of-states mass lighter.", "The remaining notes are on the crystal's structure and ground state.", "Without spin–orbit coupling, a narrow gap in r²SCAN+rVV10 of a compound of Sb, Te, Hg or Tl can be too wide as well as too narrow.", "With spin–orbit coupling a gap in r²SCAN+rVV10 is usually too narrow, so it needn't be nearer the real one than the gap without."], "structure": {"cell": {"a": 4.822, "c": 9.429}, "sites": [["Rb", "1a", 0, 0, 0], ["Li", "2d", "1/3", "2/3", 0.2566], ["Ac", "1b", 0, 0, 0.5], ["Sb", "2d", "1/3", "2/3", 0.7131]], "relaxed_in": "r²SCAN+rVV10", "starting_structure": "a calculated one from the Alexandria database"}, "values": {"electron_mass_mₑ": 0.69, "electron_masses_by_direction_mₑ": {"in the ab plane": 0.47, "along c": 16}, "electron_density_of_states_mass_mₑ": 4.6, "effective_density_of_conduction_states_at_300_K_per_cm3": 2.5e+20, "conduction_bottom_at": "M", "distance_to_the_next_conduction_band_eV": 1.01, "hole_mass_mₑ": 0.46, "hole_masses_by_direction_mₑ": {"in the ab plane": 0.33, "along c": 2.6}, "hole_density_of_states_mass_mₑ": 0.96, "effective_density_of_valence_states_at_300_K_per_cm3": 2.4e+19, "valence_top_at": "Γ", "distance_to_the_next_valence_band_eV": 0.0}, "ground_state": {"method": "r²SCAN+rVV10", "program": "dft", "energy_above_hull_meV_per_atom": 0, "magnetic_order": "none"}, "notes_on_the_results": {"notes": ["Two bands meet at the valence top, to within 5 meV."]}, "run_times": {"this_property": ["r²SCAN+rVV10 single point with band energies, 2 runs (6 atoms, 75 k-points): 17 s (bands at 44 k-points) and 20 s (bands at 1 k-point) on 4 vCPUs (Intel Xeon).", "r²SCAN+rVV10 single point with band energies, 5 runs (6 atoms, 75 k-points): from 5 s (bands at 145 k-points) to 16 s (bands at 249 k-points) on 16 vCPUs, summing to 58 s.", "BoltzTraP2, band interpolation and Boltzmann transport (6 atoms, 4 bands, 604 irreducible k-points): 40 s on 4 vCPUs (AMD EPYC).", "Together these used 21 vCPU-minutes."]}}